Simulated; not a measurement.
{"formula": "Ta2S3", "space_group": "P2_1/m", "property": "orbital make-up of the electronic states", "method": {"name": "r²SCAN, with Löwdin's projections of the states", "program": "our DFT code", "known_error": "In our tests on 61 crystals, our DFT code and VASP agreed within 0.05 eV on a centre and 1 point on a share nine times in ten, but another choice of orbitals often changes a share by 10 to 60% of itself, and typically moves a centre by 0.1 eV, or by 0.3 for an early metal's d and 0.7 for a metal's p."}, "notes": ["Our DFT code projects the states on free atoms' orbitals, made orthogonal by Löwdin's method, and our own script averages over energy, so counts and shares are approximate.", "A shell's centre is the mean energy of the middle 80% of its filled states, over all its element's atoms, and its marks are the means around their 10% and 90% points. Its count includes its share of the bonds, so a formally empty shell has one too.", "Energies are from the Fermi level, and states are counted down to −17 eV. A shell may have gaps between its marks, so its centre is a mean and needn't be a level. Weight in a distant band can pull a mark far out, and the centre too.", "Densities of states are of both spins, and are converged to about 5%, except beside narrow peaks and in dips. Those at the Fermi level are averaged over about 0.1 eV, so beside a steep edge they take in its tail.", "The rest of the states lies in shells that aren't named, such as most elements' outer s, or in no orbital, as between the atoms. Most metals' empty p shells aren't projected on, so their neighbours' counts and shares take in part of that weight.", "These states are calculated without spin–orbit coupling, which would split Ta 5d."], "structure": {"cell": {"a": 6.217, "b": 3.326, "c": 8.853, "beta": 102.96}, "sites": [["Ta", "2e", 0.1191, 0.25, 0.1373], ["Ta", "2e", 0.3159, 0.25, 0.5072], ["S", "2e", 0.5212, 0.25, 0.3002], ["S", "2e", 0.736, 0.25, 0.0137], ["S", "2e", 0.9648, 0.25, 0.6556]], "relaxed_in": "r²SCAN", "starting_structure": "a calculated one, made by putting other elements into a structure from the Materials Project or the Crystallography Open Database and relaxing it with the learned potential PET-OMat"}, "values": {"filled_shells": {"Ta 5d": {"electrons_per_atom": 4.0, "centre_eV": -3.59, "lower_mark_eV": null, "upper_mark_eV": -0.6}, "S 3p": {"electrons_per_atom": 4.4, "centre_eV": -4.73, "lower_mark_eV": -6.9, "upper_mark_eV": -2.6}}, "states_at_the_fermi_level_per_eV_per_atom": 0.45, "mean_states_per_eV_per_atom_in_ranges_from_the_fermi_level": {"−1.5 to 0 eV": 0.42, "−0.3 to 0 eV": 0.36, "0 to 0.3 eV": 0.5, "0 to 1.5 eV": 0.36}, "shares_at_the_fermi_level_percent": {"Ta 5d": 77, "S 3p": 18, "the rest": 5}, "states_at_the_fermi_level_per_eV_per_atom_of_its_element": {"Ta 5d": 0.87, "S 3p": 0.14}}, "ground_state": {"method": "r²SCAN", "program": "our DFT code", "energy_above_hull_meV_per_atom": 64, "magnetic_order": "none"}, "notes_on_the_results": {"notes": ["Part of Ta 5d lies far down, among the s bands, which pull its lower mark down to −9.8 eV, so that isn't given as a value.", "Within 1.5 eV of the Fermi level the density of states, per eV and atom and averaged over about 0.1 eV, is highest (0.58) at −0.90 eV. It stays above half of that from −1.88 to +0.47 eV, which reaches beyond those 1.5 eV. Within 1.5 eV of the Fermi level it is lowest (0.19) at +0.65 eV.", "The remaining notes are on the crystal's structure and ground state.", "The crystal lies 64 meV per atom above another structure of this formula, one built by analogy with a form of Ta₃NbS₆, in space group P6_322."]}, "run_times": {"this_property": ["Our DFT code, r²SCAN single point with density of states (10 atoms, 264 k-points, 1,760-point k-mesh for the density of states): 22 s on 16 vCPUs (AMD EPYC)."]}}